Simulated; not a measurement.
{"formula": "Mn15Si26", "space_group": "I-42d", "property": "a calculation that gave no result", "of": "relaxed structure and ground state", "method": {"name": "HSE06", "program": "dft", "in_general": "The crystal is relaxed with density functional theory in a plane-wave PAW code, using HSE06, a hybrid functional with a quarter of exact exchange at short range, with spin. DFT starts from a learned potential's guess (PET-MAD or PET-OMat) where that lies near the starting structure, and from the starting structure too where the guess goes far. A few collinear magnetic orders are tried wherever a moment survives, and the relaxation keeps the starting symmetry unless such an order lowers it. All this is at 0 K, for perfectly ordered crystals, without zero-point energy, spin–orbit coupling, a Hubbard U or long-range dispersion forces. Here r²SCAN relaxes each crystal first and searches its magnetic orders. HSE06 then relaxes it again on a coarser k-mesh, and its energy is corrected to the usual mesh by the change that r²SCAN shows between the two. That leaves an error of about 2 meV per atom in an insulator, and up to 20 in a metal. Where both functionals give a crystal no moments and a gap of over 0.15 eV, and r²SCAN shows that the coarser mesh displaces its structure, that is corrected in the same way."}, "notes": ["Its times may leave out other runs that it had begun."], "structure": {"relaxed_in": null, "starting_structure": "a measured one from the Crystallography Open Database", "before_relaxation": {"space_group": "I-42d", "cell": {"a": 5.531, "c": 65.311}, "sites": [["Mn", "4a", 0, 0, 0], ["Mn", "8c", 0, 0, 0.0653], ["Mn", "8c", 0, 0, 0.133], ["Mn", "8c", 0, 0, 0.1996], ["Mn", "8c", 0, 0, 0.2669], ["Mn", "8c", 0, 0, 0.3326], ["Mn", "8c", 0, 0, 0.4013], ["Mn", "8c", 0, 0, 0.4644], ["Si", "8d", 0.3479, 0.25, 0.125], ["Si", "16e", 0.1485, 0.6811, 0.2189], ["Si", "16e", 0.1523, 0.2256, 0.8937], ["Si", "16e", 0.1555, 0.7161, 0.4881], ["Si", "16e", 0.1566, 0.1657, 0.432], ["Si", "16e", 0.1591, 0.1878, 0.1652], ["Si", "16e", 0.1642, 0.6833, 0.952]]}}, "notes_on_the_results": {"notes": ["It was stopped before it finished."]}, "run_times": {"this_calculation": ["The learned potential PET-OMat, first guess at the structure, which DFT may not use (82 atoms): 13 s on 4 vCPUs (AMD EPYC).", "r²SCAN single point, with its SCF unconverged, 52 runs (82 atoms, spin-polarised): from 12 min (25 k-points) to 2.2 h (49 k-points, light settings) on 16 vCPUs, summing to 43 h.", "r²SCAN single point, 58 runs (82 atoms, spin-polarised): from 11 min to 79 min (both of those: 49 k-points, light settings) on 32 vCPUs, summing to 32 h.", "r²SCAN single point, 27 runs (82 atoms, 49 k-points, spin-polarised, light settings): 8.0 min to 2.3 h each on 16 vCPUs, summing to 17 h.", "r²SCAN relaxation, 4 runs (82 atoms): from 72 s (49 k-points, 5 steps) to 26 min (49 k-points, spin-polarised, 9 steps) on 16 vCPUs (AMD EPYC), summing to 40 min.", "r²SCAN single point, 17 runs (82 atoms): from 57 s (49 k-points, light settings) to 11 min (121 k-points, spin-polarised) on 16 vCPUs, summing to 79 min.", "r²SCAN relaxation, with its SCF unconverged, 2 runs (82 atoms, 49 k-points, spin-polarised): 60 min and 80 min (3 steps) on 16 vCPUs.", "r²SCAN relaxation, with its SCF unconverged (82 atoms, 49 k-points, spin-polarised, 7 steps): 13 h on 32 vCPUs (Intel Xeon).", "r²SCAN relaxation (82 atoms, 49 k-points, spin-polarised, 19 steps): 6.7 h on 16 vCPUs (AMD EPYC).", "r²SCAN relaxation (82 atoms, 49 k-points, spin-polarised, 9 steps): 10 h on 32 vCPUs (Intel Xeon).", "HSE06 single point (82 atoms, 9 k-points, spin-polarised): 5.7 min on 32 vCPUs (AMD EPYC).", "HSE06 single point, with its SCF unconverged, 2 runs (82 atoms, 9 k-points, spin-polarised): 8.6 to 14 min each on 32 vCPUs (AMD EPYC).", "HSE06 single point, 3 runs (82 atoms, 9 k-points): from 10 min to 1.7 h (spin-polarised) on 32 vCPUs (AMD EPYC), summing to 2.5 h.", "HSE06 relaxation, unfinished (82 atoms, 9 k-points, spin-polarised): 10 h on 32 vCPUs (AMD EPYC).", "Together these used 3327 vCPU-hours."]}}